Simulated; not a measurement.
{"material": "ZrTe₃ on Ge(001)", "family": "metallic compounds on silicon and germanium", "design": {"semiconductor": "Ge", "face": "(001)", "contact": "ZrTe3"}, "name": "ZrTe₃ on Ge(001)", "semiconductor": "Ge", "semiconductor_face": "(001)", "contact": "ZrTe3", "contact_structure": "relaxed from COD 1559502", "contact_space_group": "P2_1/m", "spin": "none, so any magnetic order is left out", "terminating_element": null, "segregated_element": null, "method": "Periodic cells of alternating semiconductor and contact, each with two interfaces and its own orientation of the contact, which takes the strain. The learned potential PET-MAD chose each cell's endings and arrangement. Our DFT code then relaxed all but the semiconductor's middle in r²SCAN (PAW, 480 eV). A barrier joins r²SCAN's Fermi level to the bulk's HSE06 band edges through the electrostatic potential in that middle, with spin–orbit coupling in the valence edge. It and the interface energy are means of the cell's two interfaces. The interface energy is against the bulk semiconductor and the strained contact, whose strain energy is the learned potential's, at the chemical potentials given, which are in the middle of any range that is left free, and against the pure element for any added atoms. That with no reservoir has each cell at the potentials that favour it least, of those that the two crystals allow. A relaxation has settled once its forces are under 0.12 eV/Å and the next step promises under 0.03 eV, or once they are under 0.35 eV/Å and two steps have gained under 0.03 eV.", "check_against_measurements": {"summary": "This method failed its comparison with measurements on such contacts. Against published barriers of 12 compound contacts on Si and Ge, half of them sputtered nitrides and most with one reading, it was 0.30 eV off (root mean square). The difference between two contacts was 0.36 eV off, which is worse than the 0.26 eV of predicting none, and had the right sign in only 7 of 18 pairs that differ by 0.2 eV or more. Three of the nitrides, including the worst miss, had an amorphous layer at the interface, which the calculation lacks, but it fails without them too. SiGe and interface energies are unchecked. So these values are this method's, and aren't known to be a real contact's.", "properties": {}}, "known_limit": "In the comparison with measurements, six of the seven contacts on Ge whose electron barriers were calculated under 0.35 eV measure 0.49 to 0.60 eV. So a low calculated electron barrier on Ge, or a high one for holes, is probably not a real contact's.", "notes": ["every interface is clean and at 0 K; the search lets the outer 3 to 4 Å of each crystal mix, which for a reactive metal can take up most or all of the contact, as that may be only 11 Å thick", "the search is short and can miss the lowest arrangement, and the barriers have no image lowering or band bending", "the k-mesh is shifted to leave out the zone's centre, so states at a band's very edge aren't sampled; a negative barrier means that the Fermi level lies in the band, and its size is rough", "VASP supplied the band edges' small steps from the k-mesh to the true extrema, and the spin–orbit shift"], "caution": "Some of these results are doubtful; see the notes after them.", "electron_barrier_eV": 0.64, "hole_barrier_eV": 0.01, "hse06_band_gap_eV": 0.65, "interface_energy_J_per_m2": 0.57, "interface_energy_with_no_reservoir_J_per_m2": 0.89, "values_are": "means over the cells", "cells_without_a_result": 0, "barrier_standard_error_eV": 0.12, "barrier_standard_error_is": "from these cells' scatter", "chemical_potentials_against_the_elements_eV": {"Ge": 0.0, "Zr": -1.65, "Te": -0.55}, "cells": [{"contact_face": "(001)", "contact_strains_percent": [0.7, 0.4], "area_angstrom2": 96.6, "formula": "Ge99Te53Zr16", "electron_barrier_eV": 0.76, "hole_barrier_eV": -0.11, "interface_energy_J_per_m2": 0.61, "rough_electron_barriers_at_the_semiconductors_upper_and_lower_faces_from_the_field_in_its_middle_eV": [0.65, 0.87], "k_mesh": [4, 2, 1], "largest_force_eV_per_angstrom": 0.102, "relaxation_settled": true, "thickest_mixed_layer_angstrom": 0.2, "contact_atoms": 69, "contact_atoms_over_3.6_angstrom_from_the_semiconductors": 60, "structure_from_the_learned_potential": {"lattice_angstrom": [[8.027, 0.0, 0.0], [0.0, 12.04, 0.0], [2.008, 3.944, 46.946]], "species": ["Te", "Te", "Te", "Te", "Zr", "Zr", "Zr", "Zr", "Te", "Te", "Te", "Te", "Te", "Te", "Te", "Te", "Ge", "Ge", "Ge", "Ge", "Ge", "Ge", "Ge", "Ge", "Ge", "Ge", "Ge", "Ge", "Ge", "Ge", "Ge", "Ge", "Ge", "Ge", "Ge", "Ge", "Ge", "Ge", "Ge", "Ge", "Ge", "Ge", "Ge", "Ge", "Ge", "Ge", "Ge", "Ge", "Ge", "Ge", "Ge", "Ge", "Ge", "Ge", "Ge", "Ge", "Ge", "Ge", "Ge", "Ge", "Ge", "Ge", "Ge", "Ge", "Ge", "Ge", "Ge", "Ge", "Ge", "Ge", "Ge", "Ge", "Ge", "Ge", "Ge", "Ge", "Ge", "Ge", "Ge", "Ge", "Ge", "Ge", "Ge", "Ge", "Ge", "Ge", "Ge", "Ge", "Ge", "Ge", "Ge", "Ge", "Ge", "Ge", "Ge", "Ge", "Ge", "Ge", "Ge", "Ge", "Ge", "Ge", "Ge", "Ge", "Ge", "Ge", "Ge", "Ge", "Ge", "Ge", "Ge", "Ge", "Ge", "Ge", "Te", "Ge", "Te", "Te", "Te", "Te", "Te", "Te", "Te", "Te", "Te", "Te", "Te", "Te", "Zr", "Zr", "Zr", "Zr", "Te", "Te", "Te", "Te", "Te", "Te", "Te", "Te", "Zr", "Zr", "Zr", "Zr", "Te", "Te", "Te", "Te", "Te", "Te", "Te", "Te", "Te", "Te", "Te", "Te", "Te", "Te", "Te", "Te", "Zr", "Zr", "Zr", "Zr", "Te", "Te", "Te", "Te"], "cartesian_positions_angstrom": [[2.004, 4.018, -16.433], [6.008, 4.018, -16.433], [6.009, 10.04, -16.424], [1.997, 10.04, -16.424], [2.014, 7.185, -15.231], [6.01, 7.184, -15.231], [2.005, 0.861, -15.235], [6.001, 0.862, -15.236], [8.02, 2.468, -13.733], [8.031, 5.564, -13.738], [4.006, 2.469, -13.71], [4.017, 5.565, -13.714], [4.01, 8.547, -13.495], [8.022, 8.544, -13.512], [3.999, 11.53, -13.507], [8.012, 11.532, -13.523], [0.009, 2.766, -11.076], [0.003, 5.277, -11.08], [4.023, 2.758, -11.045], [4.017, 5.284, -11.049], [1.379, 10.038, -10.299], [6.043, 2.042, -9.837], [6.037, 5.996, -9.837], [2.002, 2.041, -9.837], [1.996, 5.994, -9.837], [6.675, 10.039, -10.28], [1.937, 11.886, -8.658], [1.937, 8.192, -8.66], [6.097, 11.889, -8.656], [6.098, 8.191, -8.657], [6.029, 4.02, -8.354], [2.006, 4.019, -8.355], [4.015, 11.986, -7.252], [4.015, 8.087, -7.255], [0.004, 0.03, -7.12], [0.005, 8.001, -7.122], [4.017, 4.017, -6.971], [8.031, 4.017, -6.961], [4.014, 1.931, -5.701], [4.015, 6.103, -5.701], [4.014, 10.036, -5.728], [0.0, 1.981, -5.642], [0.001, 6.052, -5.642], [0.001, 10.035, -5.705], [6.02, 10.033, -4.257], [6.02, 2.007, -4.257], [6.02, 6.02, -4.257], [2.007, 10.033, -4.257], [2.007, 2.007, -4.257], [2.007, 6.02, -4.257], [6.02, 12.04, -2.838], [6.02, 4.013, -2.838], [6.02, 8.027, -2.838], [2.007, 12.04, -2.838], [2.007, 4.013, -2.838], [2.007, 8.027, -2.838], [0.0, 8.027, -1.419], [0.0, 0.0, -1.419], [0.0, 4.013, -1.419], [4.013, 8.027, -1.419], [4.013, 0.0, -1.419], [4.013, 4.013, -1.419], [0.0, 10.033, 0.0], [0.0, 2.007, 0.0], [0.0, 6.02, 0.0], [4.013, 10.033, 0.0], [4.013, 2.007, 0.0], [4.013, 6.02, 0.0], [2.007, 6.02, 1.419], [2.007, 10.033, 1.419], [2.007, 2.007, 1.419], [6.02, 6.02, 1.419], [6.02, 10.033, 1.419], [6.02, 2.007, 1.419], [2.007, 8.027, 2.838], [2.007, 12.04, 2.838], [2.007, 4.013, 2.838], [6.02, 8.027, 2.838], [6.02, 12.04, 2.838], [6.02, 4.013, 2.838], [4.013, 4.013, 4.257], [4.013, 8.027, 4.257], [4.013, 0.0, 4.257], [8.027, 4.013, 4.257], [8.027, 8.027, 4.257], [8.027, 0.0, 4.257], [4.0, 6.019, 5.667], [3.993, 10.034, 5.694], [3.993, 2.005, 5.695], [8.023, 6.019, 5.668], [8.042, 10.038, 5.687], [8.042, 2.002, 5.688], [6.009, 6.013, 7.062], [6.021, 10.061, 7.08], [6.021, 1.971, 7.082], [1.997, 6.014, 7.097], [1.998, 2.035, 7.17], [1.998, 9.996, 7.168], [6.072, 8.04, 8.442], [6.066, 3.989, 8.449], [1.987, 12.034, 8.582], [6.021, 12.035, 8.565], [1.945, 7.946, 8.608], [1.942, 4.083, 8.612], [4.082, 8.011, 9.86], [4.077, 4.016, 9.869], [4.006, 12.037, 10.002], [8.012, 12.036, 10.02], [7.935, 7.823, 10.022], [7.931, 4.201, 10.028], [7.999, 9.922, 11.312], [7.997, 2.103, 11.319], [4.01, 2.061, 11.375], [4.009, 9.965, 11.367], [4.637, 6.017, 11.537], [7.484, 6.015, 11.767], [1.977, 9.734, 12.984], [1.976, 2.264, 12.994], [6.012, 9.786, 13.02], [6.014, 2.22, 13.032], [-0.005, 5.344, 16.225], [-0.005, 11.367, 16.28], [4.009, 5.312, 16.27], [4.007, 11.34, 16.303], [8.012, 2.088, 16.391], [8.012, 8.105, 16.359], [3.996, 2.069, 16.37], [3.998, 8.083, 16.334], [6.01, 6.676, 18.006], [6.006, 0.659, 18.038], [1.994, 6.675, 18.006], [1.996, 0.659, 18.04], [6.01, 3.678, 19.139], [6.009, 9.696, 19.139], [1.995, 3.679, 19.139], [1.996, 9.696, 19.139], [8.015, 6.667, 20.199], [8.014, 0.648, 20.224], [4.002, 6.668, 20.199], [4.001, 0.649, 20.225], [8.018, 3.67, 21.335], [8.018, 9.686, 21.333], [4.005, 3.671, 21.334], [4.004, 9.687, 21.333], [6.009, 8.27, 22.99], [6.008, 2.256, 22.993], [1.995, 8.27, 22.99], [1.996, 2.256, 22.993], [6.013, 5.008, 23.092], [6.013, 11.021, 23.095], [2.0, 5.008, 23.092], [1.999, 11.022, 23.094], [-0.001, 6.575, 26.633], [-0.001, 0.555, 26.627], [4.009, 6.575, 26.633], [4.011, 0.555, 26.627], [8.016, 3.364, 26.676], [8.02, 9.386, 26.685], [4.002, 3.364, 26.676], [4.004, 9.386, 26.685], [6.013, 7.967, 28.326], [6.012, 1.947, 28.326], [2.0, 7.967, 28.331], [1.999, 1.947, 28.327], [6.011, 4.93, 29.516], [6.017, 11.007, 29.52], [1.998, 4.93, 29.523], [2.003, 11.007, 29.526]]}, "structure_relaxed_in_r2scan": {"lattice_angstrom": [[8.027, 0.0, 0.0], [0.0, 12.04, 0.0], [2.008, 3.967, 46.912]], "species": ["Te", "Te", "Te", "Te", "Zr", "Zr", "Zr", "Zr", "Te", "Te", "Te", "Te", "Te", "Te", "Te", "Te", "Ge", "Ge", "Ge", "Ge", "Ge", "Ge", "Ge", "Ge", "Ge", "Ge", "Ge", "Ge", "Ge", "Ge", "Ge", "Ge", "Ge", "Ge", "Ge", "Ge", "Ge", "Ge", "Ge", "Ge", "Ge", "Ge", "Ge", "Ge", "Ge", "Ge", "Ge", "Ge", "Ge", "Ge", "Ge", "Ge", "Ge", "Ge", "Ge", "Ge", "Ge", "Ge", "Ge", "Ge", "Ge", "Ge", "Ge", "Ge", "Ge", "Ge", "Ge", "Ge", "Ge", "Ge", "Ge", "Ge", "Ge", "Ge", "Ge", "Ge", "Ge", "Ge", "Ge", "Ge", "Ge", "Ge", "Ge", "Ge", "Ge", "Ge", "Ge", "Ge", "Ge", "Ge", "Ge", "Ge", "Ge", "Ge", "Ge", "Ge", "Ge", "Ge", "Ge", "Ge", "Ge", "Ge", "Ge", "Ge", "Ge", "Ge", "Ge", "Ge", "Ge", "Ge", "Ge", "Ge", "Ge", "Ge", "Te", "Ge", "Te", "Te", "Te", "Te", "Te", "Te", "Te", "Te", "Te", "Te", "Te", "Te", "Zr", "Zr", "Zr", "Zr", "Te", "Te", "Te", "Te", "Te", "Te", "Te", "Te", "Zr", "Zr", "Zr", "Zr", "Te", "Te", "Te", "Te", "Te", "Te", "Te", "Te", "Te", "Te", "Te", "Te", "Te", "Te", "Te", "Te", "Zr", "Zr", "Zr", "Zr", "Te", "Te", "Te", "Te"], "cartesian_positions_angstrom": [[2.004, 4.004, -16.369], [6.014, 4.004, -16.369], [6.01, 10.036, -16.338], [2.005, 10.036, -16.338], [2.006, 7.21, -15.154], [6.01, 7.21, -15.155], [2.006, 0.832, -15.16], [6.009, 0.832, -15.16], [8.021, 2.456, -13.7], [8.023, 5.58, -13.701], [4.008, 2.455, -13.692], [4.01, 5.581, -13.693], [4.007, 8.567, -13.425], [8.02, 8.574, -13.46], [4.006, 11.512, -13.43], [8.019, 11.505, -13.465], [0.002, 2.756, -11.063], [0.002, 5.278, -11.063], [4.014, 2.754, -11.047], [4.014, 5.28, -11.047], [1.365, 10.036, -10.254], [6.029, 2.031, -9.846], [6.028, 6.002, -9.845], [2.001, 2.029, -9.844], [2.001, 6.004, -9.843], [6.697, 10.036, -10.223], [1.973, 11.885, -8.644], [1.972, 8.187, -8.643], [6.057, 11.891, -8.639], [6.057, 8.181, -8.639], [6.017, 4.016, -8.37], [2.009, 4.016, -8.37], [4.013, 12.002, -7.214], [4.013, 8.068, -7.214], [0.004, 0.017, -7.141], [0.004, 8.012, -7.14], [4.013, 4.015, -6.977], [8.027, 4.015, -6.986], [4.014, 1.941, -5.692], [4.014, 6.088, -5.691], [4.014, 10.034, -5.713], [-0.0, 1.98, -5.654], [-0.0, 6.048, -5.654], [-0.0, 10.034, -5.71], [6.02, 10.033, -4.257], [6.02, 2.007, -4.257], [6.02, 6.02, -4.257], [2.007, 10.033, -4.257], [2.007, 2.007, -4.257], [2.007, 6.02, -4.257], [6.02, 12.04, -2.838], [6.02, 4.013, -2.838], [6.02, 8.027, -2.838], [2.007, 12.04, -2.838], [2.007, 4.013, -2.838], [2.007, 8.027, -2.838], [0.0, 8.027, -1.419], [0.0, 0.0, -1.419], [0.0, 4.013, -1.419], [4.013, 8.027, -1.419], [4.013, 0.0, -1.419], [4.013, 4.013, -1.419], [0.0, 10.033, 0.0], [0.0, 2.007, 0.0], [0.0, 6.02, 0.0], [4.013, 10.033, 0.0], [4.013, 2.007, 0.0], [4.013, 6.02, 0.0], [2.007, 6.02, 1.419], [2.007, 10.033, 1.419], [2.007, 2.007, 1.419], [6.02, 6.02, 1.419], [6.02, 10.033, 1.419], [6.02, 2.007, 1.419], [2.007, 8.027, 2.838], [2.007, 12.04, 2.838], [2.007, 4.013, 2.838], [6.02, 8.027, 2.838], [6.02, 12.04, 2.838], [6.02, 4.013, 2.838], [4.013, 4.013, 4.257], [4.013, 8.027, 4.257], [4.013, 0.0, 4.257], [8.027, 4.013, 4.257], [8.027, 8.027, 4.257], [8.027, 0.0, 4.257], [4.009, 6.019, 5.662], [3.997, 10.032, 5.689], [3.997, 2.007, 5.69], [8.022, 6.019, 5.66], [8.042, 10.035, 5.686], [8.042, 2.004, 5.687], [6.015, 6.016, 7.06], [6.021, 10.055, 7.08], [6.02, 1.979, 7.082], [2.001, 6.016, 7.071], [2.005, 2.031, 7.16], [2.005, 10.004, 7.159], [6.07, 8.037, 8.447], [6.07, 3.996, 8.451], [1.991, 12.036, 8.564], [6.025, 12.036, 8.548], [1.948, 7.95, 8.572], [1.947, 4.084, 8.575], [4.071, 8.012, 9.849], [4.07, 4.02, 9.853], [4.011, 12.037, 9.98], [8.016, 12.036, 10.006], [7.95, 7.831, 9.999], [7.951, 4.201, 10.004], [8.006, 9.927, 11.289], [8.006, 2.102, 11.292], [4.014, 2.059, 11.341], [4.016, 9.972, 11.338], [4.639, 6.018, 11.538], [7.482, 6.019, 11.727], [1.99, 9.755, 12.97], [1.988, 2.247, 12.978], [6.018, 9.79, 13.002], [6.018, 2.221, 13.008], [-0.009, 5.317, 16.242], [-0.008, 11.344, 16.298], [4.005, 5.313, 16.244], [4.003, 11.34, 16.298], [8.018, 2.051, 16.386], [8.017, 8.064, 16.332], [4.003, 2.053, 16.385], [4.004, 8.066, 16.333], [6.01, 6.66, 18.022], [6.008, 0.642, 18.06], [1.998, 6.66, 18.022], [2.0, 0.642, 18.062], [6.011, 3.663, 19.149], [6.011, 9.674, 19.146], [1.997, 3.663, 19.149], [1.997, 9.674, 19.146], [8.017, 6.656, 20.21], [8.017, 0.636, 20.239], [4.004, 6.656, 20.211], [4.004, 0.636, 20.241], [8.017, 3.655, 21.328], [8.017, 9.667, 21.325], [4.004, 3.655, 21.328], [4.004, 9.667, 21.324], [6.011, 8.271, 23.023], [6.011, 2.26, 23.028], [1.997, 8.271, 23.023], [1.997, 2.26, 23.028], [6.011, 5.005, 23.093], [6.011, 11.016, 23.092], [1.998, 5.005, 23.092], [1.997, 11.016, 23.092], [-0.004, 6.605, 26.653], [-0.004, 0.586, 26.662], [4.009, 6.605, 26.653], [4.007, 0.586, 26.662], [8.024, 3.371, 26.721], [8.023, 9.393, 26.715], [4.007, 3.371, 26.721], [4.01, 9.393, 26.715], [6.016, 7.976, 28.387], [6.016, 1.959, 28.389], [2.003, 7.976, 28.388], [2.002, 1.959, 28.394], [6.015, 4.948, 29.551], [6.016, 11.017, 29.558], [2.002, 4.95, 29.555], [2.002, 11.015, 29.561]]}}, {"contact_face": "(001)", "contact_strains_percent": [-5.0, -5.3], "area_angstrom2": 64.4, "formula": "Ge74Te24Zr6", "electron_barrier_eV": 0.53, "hole_barrier_eV": 0.13, "interface_energy_J_per_m2": 0.54, "k_mesh": [6, 2, 1], "largest_force_eV_per_angstrom": 0.085, "relaxation_settled": true, "thickest_mixed_layer_angstrom": 0.2, "contact_atoms": 30, "contact_atoms_over_3.6_angstrom_from_the_semiconductors": 24, "structure_from_the_learned_potential": {"lattice_angstrom": [[4.013, 4.013, 0.0], [-8.027, 8.027, 0.0], [-1.883, -0.195, 42.077]], "species": ["Ge", "Te", "Te", "Te", "Ge", "Ge", "Ge", "Ge", "Ge", "Ge", "Ge", "Ge", "Ge", "Ge", "Ge", "Ge", "Ge", "Ge", "Ge", "Ge", "Ge", "Ge", "Ge", "Ge", "Ge", "Ge", "Ge", "Ge", "Ge", "Ge", "Ge", "Ge", "Ge", "Ge", "Ge", "Ge", "Ge", "Ge", "Ge", "Ge", "Ge", "Ge", "Ge", "Ge", "Ge", "Ge", "Ge", "Ge", "Ge", "Ge", "Ge", "Ge", "Ge", "Ge", "Ge", "Ge", "Ge", "Ge", "Ge", "Ge", "Ge", "Ge", "Ge", "Ge", "Ge", "Ge", "Ge", "Ge", "Ge", "Ge", "Ge", "Ge", "Ge", "Ge", "Ge", "Ge", "Te", "Te", "Te", "Ge", "Te", "Te", "Te", "Te", "Te", "Te", "Zr", "Zr", "Zr", "Te", "Te", "Te", "Te", "Te", "Te", "Zr", "Zr", "Zr", "Te", "Te", "Te", "Te", "Te", "Te"], "cartesian_positions_angstrom": [[-3.574, 8.034, -13.141], [-0.139, 4.032, -13.069], [-7.629, 8.009, -13.03], [-0.656, 8.057, -12.902], [-3.892, 9.925, -11.452], [0.063, 2.01, -11.415], [-4.048, 6.207, -11.398], [-0.111, 5.973, -11.328], [2.014, 6.023, -10.025], [-5.928, 10.069, -10.019], [-6.004, 6.083, -9.914], [-2.094, 5.952, -9.902], [2.02, 4.028, -8.574], [-1.999, 8.03, -8.55], [-6.009, 8.093, -8.532], [-2.014, 3.959, -8.51], [0.002, 0.031, -7.118], [0.017, 4.002, -7.118], [-4.001, 8.048, -7.108], [-0.013, 8.002, -7.094], [0.002, 2.014, -5.676], [-0.002, 6.002, -5.677], [-4.012, 6.023, -5.69], [-4.01, 10.055, -5.688], [-2.007, 10.033, -4.257], [2.007, 2.007, -4.257], [2.007, 6.02, -4.257], [-2.007, 6.02, -4.257], [-6.02, 8.027, -2.838], [2.007, 4.013, -2.838], [-2.007, 4.013, -2.838], [-2.007, 8.027, -2.838], [0.0, 8.027, -1.419], [-4.013, 8.027, -1.419], [4.013, 4.013, -1.419], [0.0, 4.013, -1.419], [-4.013, 6.02, 0.0], [-4.013, 10.033, 0.0], [0.0, 2.007, 0.0], [0.0, 6.02, 0.0], [2.007, 6.02, 1.419], [-2.007, 6.02, 1.419], [-2.007, 10.033, 1.419], [2.007, 2.007, 1.419], [-2.007, 4.013, 2.838], [-2.007, 8.027, 2.838], [-6.02, 8.027, 2.838], [2.007, 4.013, 2.838], [4.013, 4.013, 4.257], [0.0, 4.013, 4.257], [0.0, 8.027, 4.257], [-4.013, 8.027, 4.257], [-0.014, 2.002, 5.682], [0.0, 6.022, 5.686], [-4.006, 6.021, 5.683], [-4.019, 10.033, 5.68], [-6.033, 10.006, 7.098], [-2.008, 10.032, 7.095], [-2.003, 6.032, 7.116], [2.0, 6.012, 7.122], [1.983, 3.973, 8.52], [-2.003, 4.023, 8.536], [-2.015, 8.051, 8.54], [-6.016, 8.005, 8.541], [-4.035, 11.965, 9.937], [-4.016, 4.063, 9.954], [-0.004, 3.992, 9.978], [-4.014, 8.028, 9.995], [-0.004, 6.062, 11.33], [-0.11, 1.914, 11.333], [-3.941, 6.04, 11.434], [-4.028, 10.017, 11.452], [1.873, 1.942, 12.762], [-2.071, 2.165, 12.824], [-5.974, 6.003, 12.833], [-1.906, 5.895, 12.864], [1.32, 4.023, 14.338], [-1.612, 7.986, 14.44], [-6.167, 8.019, 14.496], [-1.606, 4.005, 14.556], [-3.775, 7.862, 18.243], [1.565, 2.482, 18.253], [-1.099, 5.191, 18.219], [-1.802, 9.855, 18.246], [3.537, 4.478, 18.242], [0.885, 7.176, 18.256], [-4.127, 10.183, 19.998], [1.222, 4.831, 19.988], [-1.448, 7.515, 19.988], [-6.129, 8.179, 21.229], [-0.782, 2.827, 21.22], [-3.453, 5.506, 21.221], [-2.786, 8.849, 22.276], [2.561, 3.5, 22.274], [-0.116, 6.17, 22.271], [-4.79, 6.843, 23.509], [0.559, 1.496, 23.506], [-2.12, 4.161, 23.504], [-3.093, 11.208, 25.264], [2.249, 5.848, 25.271], [-0.45, 8.504, 25.227], [-5.141, 9.192, 25.252], [0.203, 3.828, 25.244], [-2.485, 6.474, 25.282]]}, "structure_relaxed_in_r2scan": {"lattice_angstrom": [[4.013, 4.013, 0.0], [-8.027, 8.027, 0.0], [-1.852, -0.204, 42.05]], "species": ["Ge", "Te", "Te", "Te", "Ge", "Ge", "Ge", "Ge", "Ge", "Ge", "Ge", "Ge", "Ge", "Ge", "Ge", "Ge", "Ge", "Ge", "Ge", "Ge", "Ge", "Ge", "Ge", "Ge", "Ge", "Ge", "Ge", "Ge", "Ge", "Ge", "Ge", "Ge", "Ge", "Ge", "Ge", "Ge", "Ge", "Ge", "Ge", "Ge", "Ge", "Ge", "Ge", "Ge", "Ge", "Ge", "Ge", "Ge", "Ge", "Ge", "Ge", "Ge", "Ge", "Ge", "Ge", "Ge", "Ge", "Ge", "Ge", "Ge", "Ge", "Ge", "Ge", "Ge", "Ge", "Ge", "Ge", "Ge", "Ge", "Ge", "Ge", "Ge", "Ge", "Ge", "Ge", "Ge", "Te", "Te", "Te", "Ge", "Te", "Te", "Te", "Te", "Te", "Te", "Zr", "Zr", "Zr", "Te", "Te", "Te", "Te", "Te", "Te", "Zr", "Zr", "Zr", "Te", "Te", "Te", "Te", "Te", "Te"], "cartesian_positions_angstrom": [[-3.547, 8.016, -13.059], [-0.154, 4.024, -13.018], [-7.707, 8.0, -12.995], [-0.625, 8.056, -12.86], [-3.918, 9.91, -11.406], [0.04, 1.996, -11.37], [-4.042, 6.213, -11.34], [-0.1, 5.976, -11.282], [2.01, 6.017, -9.98], [-5.947, 10.053, -9.989], [-6.019, 6.076, -9.895], [-2.091, 5.956, -9.876], [2.015, 4.014, -8.545], [-2.005, 8.033, -8.526], [-6.013, 8.079, -8.505], [-2.014, 3.962, -8.485], [-0.0, 0.025, -7.101], [0.015, 3.999, -7.104], [-4.006, 8.044, -7.09], [-0.015, 8.002, -7.083], [0.001, 2.01, -5.669], [-0.003, 6.003, -5.673], [-4.014, 6.021, -5.685], [-4.01, 10.05, -5.679], [-2.007, 10.033, -4.257], [2.007, 2.007, -4.257], [2.007, 6.02, -4.257], [-2.007, 6.02, -4.257], [-6.02, 8.027, -2.838], [2.007, 4.013, -2.838], [-2.007, 4.013, -2.838], [-2.007, 8.027, -2.838], [0.0, 8.027, -1.419], [-4.013, 8.027, -1.419], [4.013, 4.013, -1.419], [0.0, 4.013, -1.419], [-4.013, 6.02, 0.0], [-4.013, 10.033, 0.0], [0.0, 2.007, 0.0], [0.0, 6.02, 0.0], [2.007, 6.02, 1.419], [-2.007, 6.02, 1.419], [-2.007, 10.033, 1.419], [2.007, 2.007, 1.419], [-2.007, 4.013, 2.838], [-2.007, 8.027, 2.838], [-6.02, 8.027, 2.838], [2.007, 4.013, 2.838], [4.013, 4.013, 4.257], [0.0, 4.013, 4.257], [0.0, 8.027, 4.257], [-4.013, 8.027, 4.257], [-0.008, 2.002, 5.676], [0.002, 6.023, 5.678], [-4.007, 6.02, 5.675], [-4.017, 10.033, 5.673], [-6.026, 10.012, 7.09], [-2.005, 10.035, 7.084], [-2.001, 6.034, 7.1], [2.004, 6.016, 7.11], [1.99, 3.982, 8.504], [-2.0, 4.028, 8.512], [-2.01, 8.051, 8.519], [-6.008, 8.008, 8.522], [-4.023, 11.982, 9.908], [-4.01, 4.06, 9.923], [0.001, 4.01, 9.948], [-4.008, 8.024, 9.963], [-0.001, 6.068, 11.311], [-0.085, 1.934, 11.304], [-3.944, 6.036, 11.404], [-4.013, 10.024, 11.403], [1.906, 1.956, 12.714], [-2.042, 2.19, 12.763], [-5.979, 6.001, 12.788], [-1.915, 5.894, 12.817], [1.372, 4.034, 14.29], [-1.678, 7.991, 14.41], [-6.165, 8.023, 14.446], [-1.555, 4.002, 14.47], [-3.78, 7.863, 18.223], [1.566, 2.503, 18.209], [-1.113, 5.189, 18.213], [-1.807, 9.841, 18.186], [3.537, 4.486, 18.198], [0.869, 7.162, 18.184], [-4.129, 10.191, 20.036], [1.217, 4.84, 20.032], [-1.451, 7.518, 20.034], [-6.135, 8.183, 21.226], [-0.788, 2.83, 21.224], [-3.459, 5.509, 21.226], [-2.79, 8.854, 22.27], [2.556, 3.501, 22.267], [-0.118, 6.175, 22.268], [-4.798, 6.846, 23.461], [0.55, 1.493, 23.457], [-2.127, 4.166, 23.458], [-3.106, 11.214, 25.297], [2.243, 5.866, 25.32], [-0.438, 8.54, 25.306], [-5.141, 9.176, 25.283], [0.209, 3.822, 25.264], [-2.463, 6.49, 25.282]]}}], "notes_on_the_results": {"notes": ["at hole barriers under 0.02 eV the Fermi level is inside r²SCAN's own valence band, whose holes may hold the barrier up", "the search could add or remove atoms at the chemical potentials given, as if from a reservoir, and the interface energy includes what that gained; had the two crystals been their only source, with pure elements left over, the same cells would give 0.89 J/m², or less if those elements reacted in turn"]}, "run_times": ["structure search with the learned potential PET-MAD, 2 runs (104 to 168 atoms): 613 to 728 s each on 16 vCPUs (AMD EPYC).", "r²SCAN relaxation in our DFT code (168 atoms): 973 s on 60 vCPUs (Intel Xeon).", "r²SCAN single point in our DFT code (168 atoms): 1,226 s on 60 vCPUs (Intel Xeon).", "r²SCAN relaxation in our DFT code (104 atoms): 157 s on 16 vCPUs (AMD EPYC).", "r²SCAN single point in our DFT code (104 atoms): 106 s on 16 vCPUs (AMD EPYC)."]}